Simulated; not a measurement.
{"formula": "Ba4SrCl10", "space_group": "I4/m", "property": "relaxed structure and formation energy", "method": {"name": "r²SCAN+rVV10", "program": "dft"}, "notes": ["A learned potential took the relaxation's first steps, and DFT finished it. No distortion of lower symmetry was looked for, except any that an order of spins or orbitals brings, so the crystal may be unstable against one.", "The hull is built from a list of measured and predicted phases of these elements, in the same method. Most of those were relaxed by a learned potential and then loosely by DFT, which in a few left the potential's cell as it was.", "A label such as Cl1 counts that element's sites, in the structure's order.", "The formation energy is relative to bcc Ba, fcc Sr (ferromagnetic in r²SCAN+rVV10, unlike the real metal; the moments lower that metal by about 8 meV per Sr atom) and Cl₂ molecules.", "Our list of phases has no other structure of this formula, so none was compared.", "The gap of a halide in r²SCAN+rVV10 is typically 25 to 35% too narrow, by our tests."], "values": {"formation_energy_eV_per_atom": -2.992, "energy_above_hull_meV_per_atom": 21, "cohesive_energy_eV_per_atom": 4.59, "band_gap_eV": 5.84, "gap_is_direct": true, "least_direct_gap_eV": 5.84, "density_g_per_cm3": 3.49, "volume_Å3_per_atom": 31.41, "magnetic_order": "none", "dimensions_of_bonding": 3, "is_polar": false, "nearest_neighbours_Å": {"Sr–Cl": 3.05, "Ba–Cl": 3.14}, "neighbours": {"Ba": "8 Cl (4 at 3.14 and 4 at 3.15 Å) [BaCl₈ cube]", "Sr": "8 Cl at 3.05 Å [SrCl₈ cube]", "Cl1": "4 Ba at 3.14 Å", "Cl2": "1 Sr at 3.05 Å and 3 Ba (1 at 3.14 and 2 at 3.15 Å)"}, "lowest_mixture_of_other_formulas": [{"formula": "Ba2SrCl6", "space_group": "P-62m", "share_of_atoms": 0.6, "formation_energy_eV_per_atom": -3.001, "structure_is_by_analogy": true}, {"formula": "BaCl2", "space_group": "Pnma", "share_of_atoms": 0.4, "formation_energy_eV_per_atom": -3.03, "structure_is_from": "the Materials Project"}], "energy_above_that_mixture_meV_per_atom": 21}, "structure": {"cell": {"a": 11.42, "c": 7.226}, "sites": [["Ba", "8h", 0.2017, 0.3996, 0], ["Sr", "2a", 0, 0, 0], ["Cl", "4d", 0, 0.5, 0.25], ["Cl", "16i", 0.0979, 0.1951, 0.2435]], "relaxed_in": "r²SCAN+rVV10", "before_relaxation": {"source": "a calculated one from the Alexandria database", "space_group": "I4/m", "cell": {"a": 11.613, "c": 7.337}, "sites": [["Ba", "8h", 0.2015, 0.3994, 0], ["Sr", "2a", 0, 0, 0], ["Cl", "4d", 0, 0.5, 0.25], ["Cl", "16i", 0.0978, 0.1949, 0.2434]]}}, "notes_on_the_results": {"notes": ["Through its 8 Cl, Ba shares edges with 9 Ba and 3 Sr. Through its 8 Cl, Sr shares edges with 12 Ba.", "The relaxed crystal is itself among the listed phases, one from Alexandria.", "No moments survive from a start with parallel spins.", "The band gap is direct, at the zone-boundary point k = (1, 0, 0). The valence bands are as high at the zone-boundary point k = (0.5, 0.5, 0), to within 0.01 eV. Here k is in the reciprocal axes of the conventional cell."], "on_the_method": {"known_error": "On compounds with a large volume per atom in our tests, it missed measured formation enthalpies by 0.06 eV per atom and volumes by 1.7% on average. Its competing phases and elements may have used any of our builds. Put on one zero, their energies agreed within 0.13 meV per atom in nine of ten, but about one magnetic run in fifty ended in another state."}}, "run_times": {"relaxation_and_ground_state": ["The learned potential PET-MAD, first guess at the structure, which DFT may not use (15 atoms): 9 s on 4 vCPUs (Intel Xeon).", "r²SCAN+rVV10 single point (15 atoms, 24 k-points, spin-polarised): 11 s on 4 vCPUs (AMD EPYC).", "r²SCAN+rVV10 single point (15 atoms, 96 k-points): 7 s on 16 vCPUs (AMD EPYC).", "r²SCAN+rVV10 relaxation (15 atoms, 24 k-points, 5 steps): 8 s on 16 vCPUs (Intel Xeon).", "r²SCAN+rVV10 single point with band energies, 2 runs (15 atoms, 24 k-points): 7 s (bands at 18 k-points) and 10 s (bands at 36 k-points) on 16 vCPUs (AMD EPYC).", "Together these used 9.9 vCPU-minutes."]}}